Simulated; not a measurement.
{"formula": "Y3PdIn3Ge2", "space_group": "P-62m", "property": "optical response and colour of a metal", "method": {"name": "r²SCAN", "program": "dft", "known_error": "In our tests on 21 metals, its reflectance near 633 nm missed the measured one by 4 percentage points in the median, but by 19 to 28 in copper, TiN and AuAl₂, and in an earlier test by 38 in VN."}, "notes": ["The spectrum is that of independent particles, without local fields or spin–orbit coupling. The free electrons' damping isn't calculated, but taken as 0.1 eV. The transitions between bands are smeared by 0.1 eV, and their lifetimes, which would smooth peaks and dips, are left out.", "A reflectance is a flat surface's at normal incidence, and the colour is that of its mirror reflection in daylight. They and ε are means over polarisations. The film is free-standing and has that mean ε, and the sunlight is AM1.5G. The sphere is far smaller than the wavelength, and a value for a range is a mean over photon energy. The dip is the lowest clear local minimum from 390 to 750 nm, and its place is only rough.", "The lowest plasmon is taken as the first energy at which ε₁ rises through zero with an ε₂ under 2, or under 5 if that zero is sharp. The strongest peak of energy loss can lie far higher. Over 8 eV ε₁ often grazes zero, so the plasmon can be many eV wide, and another zero could have counted. Its energy hasn't been tested against measurement."], "values": {"unscreened_plasma_energy_of_free_electrons_eV": 3.25, "least_unscreened_plasma_energy_over_polarisations_eV": 2.98, "polarisation_of_plasmon_and_onset": "across c", "lowest_plasmon_eV": 13.53, "interband_onset_eV": null, "reflectance_percent": {"450 nm": 56, "550 nm": 48, "633 nm": 51, "650 nm": 51}, "permittivity_at_633_nm": {"ε1": 6.3, "ε2": 22}, "dip_in_reflectance": {"wavelength_nm": 560, "reflectance_percent": 47}, "interband_ε2": {"0.5 eV": 30, "0.75 eV": 16, "1 eV": 21, "1.25 eV": 26, "1.5 eV": 27, "2 eV": 21, "3 eV": 17, "5 eV": 6.9}, "colour_CIELAB": {"L*": 76, "a*": 2, "b*": -6, "C*": 6}, "sunlight_absorbed_by_an_opaque_piece_percent": 47, "daylight_through_a_10_nm_film_percent": 21, "width_of_hyperbolic_range_eV": 0.0, "absorption_of_a_small_sphere_in_water_um2_per_um3": {"400 to 700 nm": 12, "700 to 1350 nm": 4.6}, "mean_interband_ε2_from_800_to_2500_nm": 23}, "structure": {"cell": {"a": 7.316, "c": 4.319}, "sites": [["Y", "3f", 0.4106, 0, 0], ["Pd", "1a", 0, 0, 0], ["In", "3g", 0.7567, 0, 0.5], ["Ge", "2d", "1/3", "2/3", 0.5]], "relaxed_in": "r²SCAN", "starting_structure": "a calculated one from the Alexandria database"}, "ground_state": {"method": "r²SCAN", "program": "dft", "energy_above_hull_meV_per_atom": 6, "magnetic_order": "none"}, "notes_on_the_results": {"notes": ["The free electrons' plasma energy is 3.25 eV (3.4 across c and 3.0 along c). The plasmon is given for light polarised across c, where the crystal conducts best. That polarisation's ε₁ first rises through zero at 0.79 eV, but with an ε₂ of 22 that is too damped to count as a plasmon. The lowest zero that is sharp, or has little loss, is the plasmon at 13.53 eV.", "Up to 8 eV, the mean ε₂ of the transitions between bands has local peaks of 27 at 1.5 eV and 26 at 2.5 eV. For light polarised across c, the ε₂ of the transitions between bands is already over 1 at 0.3 eV, the lowest energy that is looked at, so no onset is given. A clear window, in which it stays under 1 just above the plasmon, is looked for only where the plasmon lies under 5 eV.", "Between 0.5 and 5 eV, a small sphere of it in water absorbs with its most prominent peak at 2.15 eV, where its cross-section for each volume is 10 μm² per μm³ and ε is 2.3 + 13i for the polarisation that absorbs most. By 5 eV that cross-section has risen further, to 73. The sphere's plasmon needs ε₁ near −3.5 and a small ε₂.", "From 2.84 eV to 3.73 eV, ε₁ is negative for one polarisation and positive for another, and that is the widest of several such stretches. But to count as hyperbolic it has to be larger in size than ε₂ in both, and no such range is 0.05 eV wide. Within that stretch it comes nearest at 3.13 eV, where ε is −7.6 + 15i across c and 5.2 + 10i along c."]}, "run_times": {"this_property": ["r²SCAN single point with independent-particle optics (9 atoms, 360 k-points, 138 bands, k·p interpolation between the k-points): 1.8 min on 4 vCPUs (AMD EPYC)."]}}